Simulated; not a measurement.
{"formula": "Nb2IrPd", "space_group": "P4/mmm", "property": "plasma frequency and Fermi velocity", "method": {"name": "r²SCAN", "program": "The DFT code and BoltzTraP2 26.3.1", "known_error": "In our tests on 28 metals, its plasma frequencies missed the measured ones by 13% in the median and were mostly too high, most of all in the magnets Fe and FeSn, at 1.7 and 2.6 times the measured."}, "notes": ["BoltzTraP2 interpolated the bands from 693 irreducible k-points. The sums over the Fermi surface are at 300 K, without spin–orbit coupling. The plasma frequency is Drude's, unscreened. All electrons are taken to have one mean free path λ, which isn't calculated. Correlations that make electrons heavier are left out."], "values": {"plasma_frequency_eV": 6.8, "rms_fermi_velocity_1e5_m_per_s": 5.97, "resistivity_times_mean_free_path_1e-16_ohm_m2": 6.89, "lowest_plasma_frequency_eV": 6.7, "highest_plasma_frequency_eV": 7.02, "resistivity_times_mean_free_path_along_best_axis_1e-16_ohm_m2": 6.89, "resistivity_times_mean_free_path_along_worst_axis_1e-16_ohm_m2": 6.9}, "structure": {"cell": {"a": 3.996, "c": 3.985}, "sites": [["Nb", "2e", 0, 0.5, 0.5], ["Ir", "1a", 0, 0, 0], ["Pd", "1c", 0.5, 0.5, 0]], "relaxed_in": "r²SCAN", "starting_structure": "a calculated one from the Alexandria database"}, "ground_state": {"method": "r²SCAN", "program": "dft", "energy_above_hull_meV_per_atom": 60, "magnetic_order": "none"}, "notes_on_the_results": {"notes": ["The plasma frequency is 6.70 eV in the ab plane and 7.02 along c, with a root mean square of 6.80. On their own k-mesh, these sums have 0.79 states per eV and atom at the Fermi level.", "The resistivity times λ is 6.89 × 10⁻¹⁶ Ω m² in the ab plane and 6.90 along c, with a harmonic mean of 6.89."]}, "run_times": {"this_property": ["r²SCAN single point with band energies, 5 runs (4 atoms, 686 k-points): from 7 s (bands at 115 k-points) to 18 s (bands at 320 k-points) on 4 vCPUs (Intel Xeon), summing to 70 s.", "BoltzTraP2, band interpolation and Boltzmann transport, 3 runs (4 atoms, 5 bands): from 9 s (294 irreducible k-points) to 16 s (693 irreducible k-points) on 4 vCPUs (AMD EPYC), summing to 35 s.", "Together these used 7.0 vCPU-minutes."]}}